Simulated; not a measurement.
{"formula": "Sc6As2PS3", "space_group": "C2/m", "property": "relaxed structure and formation energy", "method": {"name": "r²SCAN", "program": "dft", "known_error": "On compounds other than oxides and halides in our tests, it missed measured formation enthalpies by 0.06 eV per atom and volumes by 1.6% on average. Its competing phases and elements may have used any of our builds. Put on one zero, their energies agreed within 0.13 meV per atom in nine of ten, but about one magnetic run in fifty ended in another state."}, "notes": ["A learned potential took the relaxation's first steps, and DFT finished it. No distortion of lower symmetry was looked for, except any that an order of spins or orbitals brings, so the crystal may be unstable against one.", "The hull is built from a list of measured and predicted phases of these elements, in the same method. Most of those were relaxed by a learned potential and then loosely by DFT, which in a few left the potential's cell as it was.", "In our tests the cohesive energies of 22 transition metals missed by 0.4 eV per atom on average, and a compound carries its elements' errors in proportion.", "The states at the Fermi level are averaged over about 0.1 eV.", "A label such as Sc1 counts that element's sites, in the structure's order.", "The formation energy is relative to hcp Sc (ferromagnetic in r²SCAN, unlike the real metal; the moments lower that metal by about 40 meV per Sc atom), black As (not its usual form), black P (measured enthalpies usually start from red P or else from white P, which lies higher) and orthorhombic S₈.", "Our list of phases has no other structure of this formula, so none was compared."], "values": {"formation_energy_eV_per_atom": -1.902, "energy_above_hull_meV_per_atom": 9, "cohesive_energy_eV_per_atom": 5.42, "band_gap_eV": 0.0, "states_at_fermi_level_per_eV_per_atom": 0.37, "unenhanced_sommerfeld_coefficient_mJ_per_K2_per_mol_of_atoms": 0.86, "density_g_per_cm3": 4.01, "volume_Å3_per_atom": 18.86, "magnetic_order": "none", "dimensions_of_bonding": 3, "is_polar": false, "nearest_neighbours_Å": {"Sc–P": 2.6, "Sc–S": 2.65, "Sc–As": 2.67}, "neighbours": {"Sc1": "1 P at 2.60 Å, 3 S (2 at 2.65 and 1 at 2.71 Å), 2 As at 2.67 Å and 12 Sc at 3.68 to 3.83 Å [ScPS₃As₂ octahedron]", "Sc2": "3 S at 2.65 Å and 3 As (2 at 2.67 and 1 at 2.68 Å) [ScS₃As₃ octahedron]", "Sc3": "2 P at 2.61 Å, 3 S (1 at 2.66 and 2 at 2.71 Å), 1 As at 2.67 Å and 12 Sc at 3.63 to 3.91 Å [ScP₂S₃As octahedron]", "As": "6 Sc (5 at 2.67 and 1 at 2.68 Å)", "P": "6 Sc (2 at 2.60 and 4 at 2.61 Å)", "S1": "6 Sc (2 at 2.65 and 4 at 2.71 Å)", "S2": "6 Sc (4 at 2.65, 1 at 2.66 and 1 at 2.71 Å)"}, "lowest_mixture_of_other_formulas": [{"formula": "Sc3As2S", "space_group": "Immm", "share_of_atoms": 0.5, "formation_energy_eV_per_atom": -1.797, "structure_is_from": "OQMD"}, {"formula": "Sc3PS2", "space_group": "Immm", "share_of_atoms": 0.5, "formation_energy_eV_per_atom": -2.025, "structure_is_from": "Alexandria"}], "energy_above_that_mixture_meV_per_atom": 9}, "structure": {"cell": {"a": 16.404, "b": 3.762, "c": 7.535, "beta": 103.2}, "sites": [["Sc", "4i", 0.1631, 0, 0.0795], ["Sc", "4i", 0.1657, 0, 0.5843], ["Sc", "4i", 0.4993, 0, 0.2404], ["As", "4i", 0.3333, 0, 0.6667], ["P", "2a", 0, 0, 0], ["S", "2c", 0, 0, 0.5], ["S", "4i", 0.3327, 0, 0.1665]], "relaxed_in": "r²SCAN", "before_relaxation": {"source": "a calculated one from the Alexandria database", "space_group": "C2/m", "cell": {"a": 16.454, "b": 3.767, "c": 7.539, "beta": 103.33}, "sites": [["Sc", "4i", 0.1629, 0, 0.0788], ["Sc", "4i", 0.1648, 0, 0.5851], ["Sc", "4i", 0.4991, 0, 0.2408], ["As", "4i", 0.3331, 0, 0.6663], ["P", "2a", 0, 0, 0], ["S", "2c", 0, 0, 0.5], ["S", "4i", 0.3326, 0, 0.166]]}}, "notes_on_the_results": {"notes": ["Through its 2 As, 1 P and 3 S, Sc1 shares edges with 12 Sc, and corners with 6 Sc (Sc–P/S/As–Sc 178 to 180°). Through its 3 As and 3 S, Sc2 shares edges with 12 Sc, and corners with 6 Sc (Sc–S/As–Sc 178 to 180°). Through its 1 As, 2 P and 3 S, Sc3 shares edges with 12 Sc, and corners with 6 Sc (Sc–P/As/S–Sc 178 to 180°).", "No lower state came from starting with parallel spins."]}, "run_times": {"relaxation_and_ground_state": ["The learned potential PET-MAD, first guess at the structure, which DFT may not use (12 atoms): 14 s on 4 vCPUs (AMD EPYC).", "r²SCAN single point, 2 runs (12 atoms): 15 s (160 k-points, light settings) and 17 s (36 k-points, spin-polarised) on 4 vCPUs (AMD EPYC).", "r²SCAN single point, 3 runs (12 atoms): from 9 s (160 k-points, spin-polarised, light settings) to 13 s (450 k-points) on 16 vCPUs (AMD EPYC), summing to 32 s.", "r²SCAN relaxation (12 atoms, 200 k-points, 5 steps): 13 s on 16 vCPUs (AMD EPYC).", "r²SCAN single point with band energies (12 atoms, 240 k-points, bands at 282 k-points): 14 s on 16 vCPUs (AMD EPYC).", "Together these used 19 vCPU-minutes."]}}